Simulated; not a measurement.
{"material": "amorphous Mg₀.₈Al₀.₂O₁.₁ on Ge", "family": "amorphous insulators on silicon, germanium and other cubic channels", "design": {"channel": "Ge", "host": "Mg", "guest": "Al", "share": 0.2, "nitrogen": 0}, "what": "one periodic stack of amorphous Mg₀.₈Al₀.₂O₁.₁ and Ge(001), with two interfaces", "formula": "Al16Mg64Ge88O104", "method": "A stack is periodic, with two abrupt interfaces on Ge(001), and has no native oxide, interlayer, hydrogen or fixed charge. The insulator has just enough extra anions to take the electrons of the faces' cut bonds. The insulator was melted and quenched between the faces by the learned potential PET-MAD, with every mass set to 25 u, under restraints that keep the channel whole, its back bonds free of anions, the anions apart and the film unpolarised. Then r²SCAN relaxed it for up to about eight steps at one k-point, with the channel's inner planes held, and lined up the two sides by the potentials at their atoms. The insulator's edges are medians over 6 cells of the glass alone, which PET-MAD quenched and r²SCAN relaxed. They are from PBE0 with 1/ε∞ of exact exchange, in one snapshot of PET-MAD's zero-point and 300 K vibrations. The channel's edges are HSE06's at r²SCAN's lattice, with the valence edge raised as spin–orbit coupling raises r²SCAN's. The code is our DFT code, but for the channel's lattice and spin–orbit shift and the glass's ε∞, which are VASP's.", "check_against_measurements": {"summary": "This method failed its check, against internal photoemission from one group on 12 channels and photoemission from seven groups on silicon. Between channels, a change in the insulator's conduction edge over the channel's valence edge was 0.68 eV off (root mean square), where 0.5 was allowed and predicting no change gives 0.70. A change of insulator was 0.69 eV off for electrons, against 0.64, and 0.87 for holes, against 0.92. Without silica, both were about twice as far off as predicting no change. Against internal photoemission, the conduction edges of insulators other than silica lay 0.5 eV too low on silicon, on average, and 0.5 eV too high on germanium. Barriers for holes were 0.7 eV too high on average, and Al₂O₃'s and HfO₂'s on silicon 0.9 to 2.3 eV too high. Nine of the alloy channels weren't compared, SiGe among them. The channel's gap, which the barrier for electrons subtracts, is unchecked, as are the density, the permittivity and the bonds.", "properties": {}}, "caveats": ["The potential feels no long-range field, and it sets where the ions near the interface end up, and so the interface's dipole. Melting eight pairs again in r²SCAN moved their mean barriers by up to 0.7 eV, and the standard errors leave that out.", "A stack has a gap if r²SCAN gives it over 0.3 eV at its one k-point. The others are averaged in, and the mean is unsound if they are the majority.", "By our own rule, a cell is partly crystallised if its cations' strongest Bragg peak is over half a perfect crystal's. Glassy ones have 0.15 to 0.4 of it, and some lie between.", "The hybrid's gaps of these glasses can miss those of real films by about 2 eV either way. Silica's is 9.9 eV against a measured 8.9 (Afanas'ev and Stesmans, 2000)."], "this_stack": {"electron_barrier_ev": 3.585, "hole_barrier_ev": 1.86, "r2scan_gap_at_one_k_point_ev": 0.119}, "mean_of_all_stacks": {"electron_barrier_ev": 2.696, "hole_barrier_ev": 2.753, "percent_with_a_gap": 80.0}, "partly_crystallised": false, "strongest_bragg_peak_of_the_cations": 0.213, "mean_atom_of_the_channel_faces": {"bonds_to_insulator_anions": 1.875, "bonds_to_insulator_cations": 0.0, "bonds_along_the_face": 0.125, "share_with_under_four_bonds": 0.0}, "largest_force_left_ev_angstrom": 0.097, "quench_ps": 14.1, "structure_from_learned_potential": {"lattice_angstrom": [[11.361, 0.0, 0.0], [0.0, 11.361, 0.0], [0.0, 0.0, 33.943]], "sites_fractional": [["Ge", 0.9368, 0.9613, 0.4231], ["Ge", 0.2785, 0.2603, 0.4207], ["Ge", 0.9907, 0.4753, 0.421], ["Ge", 0.2796, 0.7652, 0.424], ["Ge", 0.4998, 0.9742, 0.4184], ["Ge", 0.7718, 0.2661, 0.4147], ["Ge", 0.4852, 0.4656, 0.4154], ["Ge", 0.7854, 0.7956, 0.4179], ["Ge", 0.1323, 0.368, 0.3788], ["Ge", 0.3827, 0.1196, 0.3785], ["Ge", 0.1213, 0.8801, 0.3862], ["Ge", 0.3744, 0.6188, 0.3787], ["Ge", 0.6266, 0.3678, 0.373], ["Ge", 0.8777, 0.1173, 0.3762], ["Ge", 0.632, 0.8706, 0.3732], ["Ge", 0.8793, 0.6276, 0.3819], ["Ge", 0.0031, 0.2479, 0.3361], ["Ge", 0.2465, 0.9988, 0.3384], ["Ge", 0.0054, 0.751, 0.3385], ["Ge", 0.2472, 0.4996, 0.336], ["Ge", 0.4998, 0.2435, 0.334], ["Ge", 0.7494, 0.0025, 0.3332], ["Ge", 0.4988, 0.7448, 0.3355], ["Ge", 0.7524, 0.5054, 0.3364], ["Ge", 0.125, 0.125, 0.2929], ["Ge", 0.375, 0.375, 0.2929], ["Ge", 0.125, 0.625, 0.2929], ["Ge", 0.375, 0.875, 0.2929], ["Ge", 0.625, 0.125, 0.2929], ["Ge", 0.875, 0.375, 0.2929], ["Ge", 0.625, 0.625, 0.2929], ["Ge", 0.875, 0.875, 0.2929], ["Ge", 0.0, 0.0, 0.251], ["Ge", 0.25, 0.25, 0.251], ["Ge", 0.0, 0.5, 0.251], ["Ge", 0.25, 0.75, 0.251], ["Ge", 0.5, 0.0, 0.251], ["Ge", 0.75, 0.25, 0.251], ["Ge", 0.5, 0.5, 0.251], ["Ge", 0.75, 0.75, 0.251], ["Ge", 0.125, 0.375, 0.2092], ["Ge", 0.375, 0.125, 0.2092], ["Ge", 0.125, 0.875, 0.2092], ["Ge", 0.375, 0.625, 0.2092], ["Ge", 0.625, 0.375, 0.2092], ["Ge", 0.875, 0.125, 0.2092], ["Ge", 0.625, 0.875, 0.2092], ["Ge", 0.875, 0.625, 0.2092], ["Ge", 0.0, 0.25, 0.1674], ["Ge", 0.25, 0.0, 0.1674], ["Ge", 0.0, 0.75, 0.1674], ["Ge", 0.25, 0.5, 0.1674], ["Ge", 0.5, 0.25, 0.1674], ["Ge", 0.75, 0.0, 0.1674], ["Ge", 0.5, 0.75, 0.1674], ["Ge", 0.75, 0.5, 0.1674], ["Ge", 0.125, 0.125, 0.1255], ["Ge", 0.375, 0.375, 0.1255], ["Ge", 0.125, 0.625, 0.1255], ["Ge", 0.375, 0.875, 0.1255], ["Ge", 0.625, 0.125, 0.1255], ["Ge", 0.875, 0.375, 0.1255], ["Ge", 0.625, 0.625, 0.1255], ["Ge", 0.875, 0.875, 0.1255], ["Ge", 0.0139, 0.9935, 0.0833], ["Ge", 0.2468, 0.2536, 0.0839], ["Ge", 0.0068, 0.4973, 0.083], ["Ge", 0.2577, 0.7434, 0.0825], ["Ge", 0.508, 0.9986, 0.0838], ["Ge", 0.759, 0.2404, 0.0831], ["Ge", 0.5015, 0.5048, 0.0835], ["Ge", 0.7585, 0.7396, 0.0848], ["Ge", 0.1418, 0.3872, 0.0386], ["Ge", 0.3804, 0.1341, 0.0464], ["Ge", 0.1473, 0.8765, 0.0406], ["Ge", 0.3849, 0.6278, 0.037], ["Ge", 0.6363, 0.3807, 0.0472], ["Ge", 0.8982, 0.1169, 0.04], ["Ge", 0.6488, 0.8733, 0.0447], ["Ge", 0.8856, 0.6214, 0.0417], ["Ge", 0.0054, 0.2696, 0.9991], ["Ge", 0.2922, 0.995, 0.0013], ["Ge", 0.0119, 0.7536, 0.0038], ["Ge", 0.2937, 0.4789, 0.9922], ["Ge", 0.5007, 0.2687, 0.0083], ["Ge", 0.8063, 0.9558, 0.0009], ["Ge", 0.5045, 0.7811, 0.002], ["Ge", 0.7732, 0.4756, 0.002], ["Mg", 0.4871, 0.8718, 0.7287], ["Mg", 0.1755, 0.1711, 0.7586], ["O", 0.7546, 0.1528, 0.5323], ["O", 0.4109, 0.8556, 0.526], ["O", 0.6795, 0.5153, 0.8786], ["O", 0.4476, 0.1716, 0.8321], ["O", 0.5908, 0.1842, 0.9772], ["O", 0.6688, 0.1445, 0.672], ["Mg", 0.2055, 0.6689, 0.9224], ["Mg", 0.2408, 0.2949, 0.8445], ["Mg", 0.7235, 0.0356, 0.4908], ["O", 0.8934, 0.3473, 0.5207], ["O", 0.1916, 0.0974, 0.6379], ["O", 0.7186, 0.9723, 0.6188], ["O", 0.5126, 0.7673, 0.5878], ["Mg", 0.1447, 0.8008, 0.8361], ["O", 0.9713, 0.5846, 0.8252], ["O", 0.274, 0.5128, 0.9429], ["O", 0.3022, 0.5281, 0.7271], ["Mg", 0.9692, 0.9234, 0.8856], ["Mg", 0.8053, 0.1517, 0.8699], ["O", 0.4178, 0.6493, 0.8094], ["Al", 0.7156, 0.4761, 0.7749], ["Mg", 0.3295, 0.0447, 0.8185], ["O", 0.5777, 0.9915, 0.4615], ["O", 0.0514, 0.2874, 0.5978], ["O", 0.2457, 0.0474, 0.9552], ["O", 0.0427, 0.5057, 0.4685], ["Mg", 0.2382, 0.3929, 0.7544], ["O", 0.4795, 0.9752, 0.6814], ["O", 0.1832, 0.4038, 0.6606], ["Al", 0.2387, 0.1115, 0.5041], ["O", 0.4668, 0.0281, 0.5909], ["O", 0.5421, 0.2929, 0.9029], ["O", 0.1829, 0.9623, 0.5023], ["Al", 0.2626, 0.8341, 0.5113], ["O", 0.1988, 0.1515, 0.8155], ["O", 0.3789, 0.1324, 0.5226], ["O", 0.848, 0.8111, 0.7772], ["Mg", 0.0121, 0.3975, 0.64], ["Mg", 0.9128, 0.2263, 0.5647], ["O", 0.7039, 0.513, 0.958], ["Mg", 0.9907, 0.6483, 0.6826], ["Mg", 0.0975, 0.1156, 0.5909], ["O", 0.8071, 0.566, 0.49], ["Mg", 0.8277, 0.913, 0.5726], ["O", 0.9708, 0.5303, 0.9024], ["Al", 0.6266, 0.9931, 0.6614], ["O", 0.7275, 0.7985, 0.4653], ["Mg", 0.0214, 0.7371, 0.5646], ["Mg", 0.5432, 0.5604, 0.6401], ["Mg", 0.6931, 0.0885, 0.7262], ["Mg", 0.7709, 0.4605, 0.6724], ["O", 0.9269, 0.0358, 0.679], ["O", 0.2562, 0.4665, 0.5377], ["Mg", 0.4702, 0.274, 0.7769], ["O", 0.4066, 0.8545, 0.4368], ["Mg", 0.5555, 0.2571, 0.6472], ["Al", 0.8157, 0.6591, 0.6185], ["O", 0.0825, 0.3729, 0.8601], ["O", 0.6257, 0.4109, 0.6464], ["O", 0.2959, 0.9004, 0.8514], ["O", 0.0802, 0.3186, 0.7597], ["O", 0.5964, 0.6628, 0.5138], ["O", 0.0967, 0.0569, 0.8969], ["O", 0.6831, 0.1846, 0.8323], ["Mg", 0.5727, 0.3113, 0.8455], ["O", 0.9324, 0.1919, 0.8323], ["Al", 0.4271, 0.1699, 0.569], ["O", 0.3207, 0.7951, 0.9291], ["O", 0.8621, 0.3412, 0.9882], ["Mg", 0.4173, 0.1285, 0.7143], ["O", 0.5813, 0.4039, 0.7944], ["Mg", 0.4292, 0.64, 0.7494], ["O", 0.8127, 0.2717, 0.9125], ["O", 0.9059, 0.8501, 0.9789], ["O", 0.0234, 0.9278, 0.8305], ["O", 0.5623, 0.7661, 0.9539], ["Mg", 0.721, 0.6995, 0.7052], ["Mg", 0.6854, 0.7629, 0.785], ["O", 0.9079, 0.5494, 0.6415], ["O", 0.3372, 0.772, 0.7241], ["Mg", 0.5826, 0.0627, 0.8057], ["O", 0.0654, 0.2538, 0.9498], ["Mg", 0.1721, 0.3267, 0.5565], ["O", 0.8775, 0.3707, 0.4307], ["O", 0.5795, 0.7295, 0.7406], ["O", 0.141, 0.7601, 0.7791], ["Al", 0.1741, 0.1589, 0.9259], ["O", 0.9219, 0.8349, 0.5304], ["Mg", 0.2169, 0.9158, 0.9049], ["Al", 0.6565, 0.5304, 0.4934], ["O", 0.7208, 0.2185, 0.4603], ["Mg", 0.8054, 0.2086, 0.793], ["Mg", 0.818, 0.5954, 0.8539], ["O", 0.0169, 0.5738, 0.7354], ["O", 0.8387, 0.3752, 0.7812], ["O", 0.1313, 0.1676, 0.5358], ["O", 0.8124, 0.0574, 0.7658], ["Mg", 0.5605, 0.569, 0.8397], ["Mg", 0.7601, 0.197, 0.9606], ["Mg", 0.9529, 0.693, 0.9205], ["Mg", 0.3927, 0.3879, 0.9154], ["O", 0.7496, 0.6521, 0.5714], ["O", 0.7446, 0.0228, 0.9591], ["O", 0.9073, 0.0176, 0.4702], ["O", 0.2927, 0.8599, 0.6273], ["Al", 0.259, 0.5289, 0.6749], ["O", 0.1992, 0.7439, 0.5491], ["O", 0.532, 0.5214, 0.582], ["Mg", 0.335, 0.757, 0.5861], ["O", 0.2015, 0.6118, 0.8626], ["Mg", 0.7974, 0.7241, 0.5146], ["Mg", 0.8395, 0.1908, 0.6571], ["O", 0.4045, 0.3644, 0.9796], ["O", 0.801, 0.7318, 0.894], ["Mg", 0.8615, 0.9176, 0.7294], ["O", 0.4265, 0.4814, 0.8682], ["Mg", 0.6888, 0.1265, 0.5848], ["O", 0.1623, 0.6553, 0.677], ["Al", 0.9325, 0.4931, 0.5081], ["Al", 0.3248, 0.5478, 0.8361], ["Al", 0.4629, 0.8274, 0.9143], ["O", 0.1829, 0.0252, 0.729], ["Mg", 0.1675, 0.59, 0.514], ["O", 0.7906, 0.2565, 0.6051], ["O", 0.3801, 0.3696, 0.4382], ["Al", 0.5163, 0.9067, 0.5625], ["O", 0.692, 0.6505, 0.6509], ["Mg", 0.5616, 0.8263, 0.4895], ["O", 0.4367, 0.9274, 0.9917], ["O", 0.8841, 0.7765, 0.695], ["Mg", 0.6823, 0.3899, 0.9146], ["O", 0.5449, 0.7502, 0.8784], ["O", 0.0699, 0.67, 0.9659], ["Mg", 0.8559, 0.897, 0.6531], ["Mg", 0.2599, 0.2601, 0.6401], ["Mg", 0.2445, 0.8854, 0.7552], ["O", 0.4043, 0.1954, 0.6623], ["O", 0.5556, 0.1403, 0.7534], ["Mg", 0.9723, 0.6875, 0.7776], ["Al", 0.7548, 0.2868, 0.5067], ["Mg", 0.3965, 0.428, 0.5646], ["O", 0.9056, 0.7873, 0.6106], ["Mg", 0.97, 0.3549, 0.9077], ["O", 0.275, 0.4277, 0.809], ["O", 0.0816, 0.7964, 0.8978], ["Mg", 0.0651, 0.0884, 0.84], ["O", 0.3241, 0.2804, 0.5859], ["Mg", 0.9506, 0.411, 0.7331], ["Mg", 0.3554, 0.0155, 0.6385], ["O", 0.6553, 0.3984, 0.5218], ["O", 0.7008, 0.9253, 0.7018], ["Mg", 0.995, 0.3402, 0.8098], ["O", 0.5556, 0.2414, 0.5863], ["O", 0.9491, 0.0461, 0.5723], ["O", 0.6536, 0.9175, 0.5367], ["O", 0.2415, 0.7236, 0.4726], ["Mg", 0.0074, 0.9876, 0.5185], ["Mg", 0.5694, 0.0194, 0.9596], ["O", 0.4021, 0.9404, 0.7787], ["O", 0.6182, 0.892, 0.8181], ["O", 0.2891, 0.2366, 0.9012], ["Mg", 0.0973, 0.0397, 0.6804], ["O", 0.2166, 0.1787, 0.4574], ["O", 0.5773, 0.5245, 0.4499], ["Al", 0.0669, 0.5299, 0.8607], ["Mg", 0.3046, 0.7529, 0.6685], ["Mg", 0.4464, 0.8233, 0.8246], ["Mg", 0.6601, 0.381, 0.5862], ["Mg", 0.6912, 0.8614, 0.8709], ["Al", 0.5951, 0.6546, 0.5654], ["O", 0.8998, 0.3382, 0.6827], ["O", 0.7087, 0.6043, 0.8069], ["O", 0.743, 0.5266, 0.7263], ["O", 0.0103, 0.5805, 0.5411], ["O", 0.3782, 0.5975, 0.6507], ["Mg", 0.4516, 0.1479, 0.8908], ["O", 0.3294, 0.2472, 0.7467], ["Mg", 0.178, 0.6515, 0.7363], ["O", 0.4994, 0.983, 0.9097], ["Mg", 0.8628, 0.9518, 0.8107], ["Mg", 0.6612, 0.6488, 0.9176], ["O", 0.8152, 0.9809, 0.8691]]}, "structure_after_r2scan": {"lattice_angstrom": [[11.361, 0.0, 0.0], [0.0, 11.361, 0.0], [0.0, 0.0, 33.943]], "sites_fractional": [["Ge", 0.9184, 0.9646, 0.4247], ["Ge", 0.2652, 0.2613, 0.4206], ["Ge", 0.9791, 0.4808, 0.4212], ["Ge", 0.2655, 0.7693, 0.4233], ["Ge", 0.4873, 0.9777, 0.4152], ["Ge", 0.7581, 0.2697, 0.4137], ["Ge", 0.4716, 0.4649, 0.4137], ["Ge", 0.7699, 0.7978, 0.4189], ["Ge", 0.1245, 0.3737, 0.3784], ["Ge", 0.3715, 0.1235, 0.3769], ["Ge", 0.1106, 0.8837, 0.3852], ["Ge", 0.3635, 0.6214, 0.3781], ["Ge", 0.617, 0.3709, 0.3711], ["Ge", 0.8695, 0.1201, 0.376], ["Ge", 0.6243, 0.8721, 0.3715], ["Ge", 0.8693, 0.632, 0.3812], ["Ge", 0.9998, 0.2475, 0.3365], ["Ge", 0.2417, 0.9962, 0.3378], ["Ge", 0.0005, 0.7511, 0.338], ["Ge", 0.2444, 0.498, 0.3349], ["Ge", 0.4957, 0.2418, 0.3331], ["Ge", 0.7475, 0.001, 0.3326], ["Ge", 0.4944, 0.7423, 0.3353], ["Ge", 0.7499, 0.5043, 0.3364], ["Ge", 0.125, 0.125, 0.2929], ["Ge", 0.375, 0.375, 0.2929], ["Ge", 0.125, 0.625, 0.2929], ["Ge", 0.375, 0.875, 0.2929], ["Ge", 0.625, 0.125, 0.2929], ["Ge", 0.875, 0.375, 0.2929], ["Ge", 0.625, 0.625, 0.2929], ["Ge", 0.875, 0.875, 0.2929], ["Ge", 0.0, 0.0, 0.251], ["Ge", 0.25, 0.25, 0.251], ["Ge", 0.0, 0.5, 0.251], ["Ge", 0.25, 0.75, 0.251], ["Ge", 0.5, 0.0, 0.251], ["Ge", 0.75, 0.25, 0.251], ["Ge", 0.5, 0.5, 0.251], ["Ge", 0.75, 0.75, 0.251], ["Ge", 0.125, 0.375, 0.2092], ["Ge", 0.375, 0.125, 0.2092], ["Ge", 0.125, 0.875, 0.2092], ["Ge", 0.375, 0.625, 0.2092], ["Ge", 0.625, 0.375, 0.2092], ["Ge", 0.875, 0.125, 0.2092], ["Ge", 0.625, 0.875, 0.2092], ["Ge", 0.875, 0.625, 0.2092], ["Ge", 0.0, 0.25, 0.1674], ["Ge", 0.25, 0.0, 0.1674], ["Ge", 0.0, 0.75, 0.1674], ["Ge", 0.25, 0.5, 0.1674], ["Ge", 0.5, 0.25, 0.1674], ["Ge", 0.75, 0.0, 0.1674], ["Ge", 0.5, 0.75, 0.1674], ["Ge", 0.75, 0.5, 0.1674], ["Ge", 0.125, 0.125, 0.1255], ["Ge", 0.375, 0.375, 0.1255], ["Ge", 0.125, 0.625, 0.1255], ["Ge", 0.375, 0.875, 0.1255], ["Ge", 0.625, 0.125, 0.1255], ["Ge", 0.875, 0.375, 0.1255], ["Ge", 0.625, 0.625, 0.1255], ["Ge", 0.875, 0.875, 0.1255], ["Ge", 0.0084, 0.9974, 0.0831], ["Ge", 0.2427, 0.2566, 0.0842], ["Ge", 0.0024, 0.4999, 0.0829], ["Ge", 0.2511, 0.7481, 0.0828], ["Ge", 0.5042, 0.0012, 0.0843], ["Ge", 0.754, 0.2443, 0.0828], ["Ge", 0.4979, 0.5073, 0.0837], ["Ge", 0.7527, 0.7431, 0.0845], ["Ge", 0.1315, 0.3862, 0.0375], ["Ge", 0.3759, 0.1357, 0.0472], ["Ge", 0.1362, 0.8773, 0.0397], ["Ge", 0.3755, 0.6297, 0.0378], ["Ge", 0.6268, 0.3807, 0.046], ["Ge", 0.8882, 0.1196, 0.0395], ["Ge", 0.6372, 0.8752, 0.0439], ["Ge", 0.8764, 0.6213, 0.0412], ["Ge", 0.9886, 0.274, 0.9977], ["Ge", 0.2785, 0.0044, 0.0026], ["Ge", 0.9972, 0.7565, 0.003], ["Ge", 0.2811, 0.4844, 0.9922], ["Ge", 0.4867, 0.2724, 0.007], ["Ge", 0.7899, 0.962, 0.0006], ["Ge", 0.4876, 0.7864, 0.0022], ["Ge", 0.7593, 0.4785, 0.0004], ["Mg", 0.4318, 0.8814, 0.7248], ["Mg", 0.119, 0.1729, 0.7547], ["O", 0.7112, 0.1652, 0.5315], ["O", 0.3834, 0.873, 0.5194], ["O", 0.6456, 0.5217, 0.8769], ["O", 0.3818, 0.1773, 0.8293], ["O", 0.5714, 0.188, 0.9742], ["O", 0.613, 0.1569, 0.6682], ["Mg", 0.178, 0.6651, 0.9175], ["Mg", 0.206, 0.287, 0.84], ["Mg", 0.6938, 0.0414, 0.4924], ["O", 0.8575, 0.3555, 0.5186], ["O", 0.1387, 0.1065, 0.637], ["O", 0.6649, 0.983, 0.616], ["O", 0.4673, 0.7746, 0.5839], ["Mg", 0.0848, 0.7956, 0.8319], ["O", 0.9375, 0.6121, 0.8264], ["O", 0.2597, 0.5209, 0.9432], ["O", 0.2521, 0.5357, 0.7218], ["Mg", 0.8813, 0.8687, 0.8787], ["Mg", 0.7501, 0.1517, 0.8682], ["O", 0.3721, 0.6547, 0.8062], ["Al", 0.6678, 0.4875, 0.773], ["Mg", 0.2676, 0.0494, 0.8144], ["O", 0.56, 0.999, 0.4585], ["O", 0.0049, 0.2969, 0.5942], ["O", 0.2349, 0.0783, 0.9606], ["O", 0.0158, 0.5124, 0.4697], ["Mg", 0.1879, 0.3962, 0.7488], ["O", 0.4254, 0.9858, 0.6782], ["O", 0.1328, 0.4171, 0.656], ["Al", 0.2044, 0.1134, 0.5019], ["O", 0.4231, 0.0367, 0.588], ["O", 0.5104, 0.3014, 0.9017], ["O", 0.151, 0.9639, 0.4994], ["Al", 0.2349, 0.8397, 0.5113], ["O", 0.1339, 0.153, 0.8122], ["O", 0.3429, 0.147, 0.5188], ["O", 0.7937, 0.8296, 0.776], ["Mg", 0.9603, 0.4062, 0.6371], ["Mg", 0.864, 0.2363, 0.5643], ["O", 0.6895, 0.5167, 0.9566], ["Mg", 0.9345, 0.6576, 0.6812], ["Mg", 0.0512, 0.1264, 0.5892], ["O", 0.7769, 0.5753, 0.4885], ["Mg", 0.7856, 0.9257, 0.5712], ["O", 0.9499, 0.5174, 0.9019], ["Al", 0.5719, 0.0051, 0.6583], ["O", 0.7021, 0.8007, 0.4642], ["Mg", 0.9854, 0.7498, 0.5653], ["Mg", 0.4903, 0.5745, 0.6366], ["Mg", 0.637, 0.1035, 0.7229], ["Mg", 0.7188, 0.4686, 0.6707], ["O", 0.866, 0.0471, 0.6755], ["O", 0.2143, 0.4668, 0.5347], ["Mg", 0.4065, 0.2944, 0.7756], ["O", 0.397, 0.8547, 0.4315], ["Mg", 0.5011, 0.2711, 0.6446], ["Al", 0.765, 0.6681, 0.6161], ["O", 0.0412, 0.3691, 0.8524], ["O", 0.5716, 0.4246, 0.6445], ["O", 0.2385, 0.8977, 0.8434], ["O", 0.0306, 0.3243, 0.7553], ["O", 0.5541, 0.6687, 0.5097], ["O", 0.0872, 0.0641, 0.8966], ["O", 0.6209, 0.1945, 0.8333], ["Mg", 0.5286, 0.3455, 0.8445], ["O", 0.8751, 0.1765, 0.8289], ["Al", 0.3815, 0.1772, 0.5667], ["O", 0.2843, 0.8021, 0.9238], ["O", 0.8444, 0.3424, 0.9871], ["Mg", 0.3704, 0.1407, 0.7114], ["O", 0.5372, 0.4125, 0.79], ["Mg", 0.3793, 0.6458, 0.7458], ["O", 0.782, 0.2711, 0.9103], ["O", 0.8884, 0.8548, 0.9807], ["O", 0.9657, 0.9243, 0.8323], ["O", 0.5307, 0.7611, 0.9531], ["Mg", 0.6674, 0.7072, 0.703], ["Mg", 0.6314, 0.779, 0.783], ["O", 0.8554, 0.5585, 0.6391], ["O", 0.2833, 0.7783, 0.7222], ["Mg", 0.5177, 0.0799, 0.8015], ["O", 0.0406, 0.2563, 0.9483], ["Mg", 0.1273, 0.3287, 0.553], ["O", 0.8683, 0.3733, 0.4246], ["O", 0.5265, 0.74, 0.7382], ["O", 0.0858, 0.7683, 0.775], ["Al", 0.157, 0.1656, 0.926], ["O", 0.8892, 0.8474, 0.5299], ["Mg", 0.1676, 0.9082, 0.8968], ["Al", 0.6264, 0.5405, 0.4923], ["O", 0.6967, 0.2323, 0.4584], ["Mg", 0.738, 0.2219, 0.792], ["Mg", 0.7793, 0.6049, 0.8501], ["O", 0.9635, 0.5825, 0.7337], ["O", 0.7915, 0.3851, 0.7816], ["O", 0.0916, 0.1645, 0.5326], ["O", 0.7539, 0.074, 0.7627], ["Mg", 0.5218, 0.5977, 0.8418], ["Mg", 0.7419, 0.2003, 0.9597], ["Mg", 0.9309, 0.6742, 0.9209], ["Mg", 0.363, 0.3955, 0.9128], ["O", 0.7034, 0.6554, 0.5684], ["O", 0.7245, 0.0251, 0.9588], ["O", 0.8802, 0.0277, 0.4695], ["O", 0.2436, 0.8706, 0.624], ["Al", 0.2053, 0.5438, 0.6697], ["O", 0.1706, 0.748, 0.5481], ["O", 0.4825, 0.5313, 0.5786], ["Mg", 0.2947, 0.7419, 0.5918], ["O", 0.1712, 0.5929, 0.8597], ["Mg", 0.7704, 0.7304, 0.5155], ["Mg", 0.7861, 0.2018, 0.6558], ["O", 0.3893, 0.3695, 0.9799], ["O", 0.7856, 0.7288, 0.8953], ["Mg", 0.8046, 0.9314, 0.7272], ["O", 0.4005, 0.4824, 0.8635], ["Mg", 0.6394, 0.1403, 0.5838], ["O", 0.1064, 0.667, 0.6743], ["Al", 0.8987, 0.5017, 0.5082], ["Al", 0.2931, 0.5394, 0.8312], ["Al", 0.4308, 0.8233, 0.914], ["O", 0.1071, 0.0258, 0.7268], ["Mg", 0.1323, 0.5984, 0.5149], ["O", 0.7414, 0.2713, 0.6035], ["O", 0.3703, 0.3675, 0.4373], ["Al", 0.4765, 0.9149, 0.56], ["O", 0.6394, 0.6635, 0.6478], ["Mg", 0.5312, 0.8349, 0.4875], ["O", 0.4177, 0.9294, 0.9891], ["O", 0.8284, 0.7862, 0.6939], ["Mg", 0.6552, 0.3935, 0.9128], ["O", 0.5167, 0.748, 0.8784], ["O", 0.0495, 0.6707, 0.9648], ["Mg", 0.7954, 0.9046, 0.6517], ["Mg", 0.208, 0.2697, 0.6383], ["Mg", 0.1838, 0.894, 0.751], ["O", 0.353, 0.2046, 0.6589], ["O", 0.5034, 0.1625, 0.7509], ["Mg", 0.9172, 0.7012, 0.7745], ["Al", 0.7166, 0.2981, 0.5058], ["Mg", 0.3533, 0.4272, 0.5624], ["O", 0.8541, 0.797, 0.609], ["Mg", 0.9423, 0.3463, 0.9037], ["O", 0.2576, 0.4153, 0.8028], ["O", 0.0423, 0.7834, 0.8934], ["Mg", 0.0155, 0.0814, 0.8442], ["O", 0.2735, 0.2812, 0.5837], ["Mg", 0.8989, 0.4194, 0.732], ["Mg", 0.3037, 0.0272, 0.6356], ["O", 0.6195, 0.4101, 0.5205], ["O", 0.6457, 0.9389, 0.6988], ["Mg", 0.9523, 0.3164, 0.8059], ["O", 0.5057, 0.2571, 0.5831], ["O", 0.9039, 0.0586, 0.5706], ["O", 0.619, 0.9232, 0.5351], ["O", 0.2214, 0.7303, 0.471], ["Mg", 0.9779, 0.0012, 0.5191], ["Mg", 0.5478, 0.0232, 0.9564], ["O", 0.3399, 0.9581, 0.7714], ["O", 0.5421, 0.9053, 0.8131], ["O", 0.2606, 0.2507, 0.8996], ["Mg", 0.0349, 0.0501, 0.6773], ["O", 0.1885, 0.1801, 0.454], ["O", 0.5695, 0.5277, 0.4452], ["Al", 0.0293, 0.5266, 0.8567], ["Mg", 0.2418, 0.772, 0.6676], ["Mg", 0.3769, 0.8326, 0.8139], ["Mg", 0.6138, 0.3943, 0.5847], ["Mg", 0.6034, 0.9014, 0.8661], ["Al", 0.549, 0.6618, 0.5614], ["O", 0.8483, 0.3481, 0.6807], ["O", 0.6643, 0.6181, 0.8049], ["O", 0.694, 0.5365, 0.7244], ["O", 0.9716, 0.595, 0.5405], ["O", 0.3183, 0.6191, 0.6423], ["Mg", 0.42, 0.1599, 0.886], ["O", 0.272, 0.2477, 0.7424], ["Mg", 0.1243, 0.6567, 0.7338], ["O", 0.4809, 0.9779, 0.9057], ["Mg", 0.8174, 0.9765, 0.8077], ["Mg", 0.6399, 0.6567, 0.9164], ["O", 0.7522, 0.9796, 0.8657]]}, "definitions": "The barrier for holes is the channel's valence edge less the insulator's, and that for electrons is the insulator's conduction edge less the channel's. By our own rule, the glass's valence edge passes over one filled level for every 20 anions, which in oxides usually puts it 0.2 to 0.7 eV under the highest, and with nitrogen can put it further. Its conduction edge passes over up to as many empty levels that are spread over fewer than ten atoms.", "run_times": ["r²SCAN and HSE06 on the channel's crystal in our DFT code (8 atoms): 44 s on 16 vCPUs (Intel Xeon).", "melt, quench and vibrations of the glass with PET-MAD, 6 runs (126 atoms): 2,616 to 4,400 s each on 4 vCPUs (AMD EPYC).", "r²SCAN relaxation of the glass in our DFT code, 6 runs (126 atoms): 61 to 354 s each on 16 vCPUs (AMD EPYC, Intel Xeon).", "levels of the glass in our DFT code, once with HSE06 and twice with dielectric-dependent PBE0, 6 runs (126 atoms): 252 to 393 s each on 16 vCPUs (AMD EPYC, Intel Xeon).", "melt and quench of the insulator on the channel with PET-MAD, 10 runs (272 atoms): 838 to 3,652 s each on 16 vCPUs (AMD EPYC, Intel Xeon).", "r²SCAN relaxation of the stack in our DFT code, 10 runs (272 atoms): 237 to 518 s each on 16 vCPUs (AMD EPYC, Intel Xeon)."]}